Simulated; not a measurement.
{"property": "binding energies and charge levels of a defect pair", "host": "monoclinic ZrO₂", "formula": "ZrO2", "space_group": "P2_1/c", "defect": "Ga on a site of Zr next to Nb on a site of Zr", "symbol": "Ga_Zr–Nb_Zr", "method": "The defects' values and the gaps are calculated by DFT, and not measured. The main ones are the hybrid HSE06's, with PBE0's and r²SCAN's beside them where those were obtained. The program is the DFT code, a plane-wave PAW code, at 420 eV, with one mean-value k-point in each supercell. In every functional the cell is held at r²SCAN's lattice, and the host's sites and the distances between them are r²SCAN's. At each charge r²SCAN relaxed many starts in the small cell (sites, bonds made or broken, spins and random moves), and the best of those in the main cell. HSE06 then relaxed the best few at the charges that might be stable, with further starts where a carrier might settle on one atom. PBE0, whose gap is wider, relaxed HSE06's lowest states again. Charged cells have Kumagai and Oba's correction (Phys. Rev. B 89, 195205), by our own code, with the static permittivity. Band edges are the perfect crystal's in the same functional, a hybrid's from a coarse mesh plus r²SCAN's change to a fine one, and they aren't shifted to the measured gap. A hybrid's band edges have the atoms where its own relaxed perfect supercell has them. As a check of the size, r²SCAN's lowest structures were relaxed again in the large cell. There is no spin–orbit coupling, dispersion term or vibrational energy. Each run's spin is collinear and fixed. Open shells with no net spin were tried only on dangling bonds in a covalent crystal, or where some moments had turned over by themselves. Holes on separate anions were mostly tried only with parallel spins, so their net spin is undecided.", "known_error": "Against 60 measured levels of pairs, most of them in Si and none a deep one in an oxide, this method's HSE06 missed by 0.09 eV on average and by at most 0.42, so close levels or spins may be in the wrong order, and 14 of the 60 came out metastable or at or beyond a band's edge. Against 18 measured binding energies HSE06 missed by 0.21 eV on average and by at most 0.74, nearly always binding too strongly. Other functionals' values weren't checked against measurements. Levels in wide-gap oxides and nitrides are probably less sure, since they move with the share of exact exchange. The large cell moved about 95% of r²SCAN's levels and bindings by 0.09 eV or less, though it tends to move a layered host's further. Searching 61 defects again, with three times the random moves, found a lower state in HSE06 for 5 of them, by 0.2 to 0.5 eV, and at 7 of 183 stable charges.", "definitions": "The two parts are nearest neighbours of their kinds of site, and an interstitial lies beside its partner or on an atom beside it. A binding energy is the separate parts' energy less the pair's, so it's positive where they attract. At a fixed charge the parts share it in the cheapest way that their counted states allow, which may leave a hole (h⁺) or an electron (e⁻) to the crystal. At a given Fermi level each has its own stable charge, and electrons come and go at that level. A neutral defect is the lowest of its neutral state and its charged ones with their carriers given to the crystal, at the band's edge or self-trapped. Each charge has the lowest sites, shape and spin that were found for it, so a level may join states on unlike sites. Levels are thermodynamic. Stable charges, structures and unlabelled values are HSE06's. A level at or just beyond an edge is of a localised state, and may lie inside the real gap, above all where HSE06's is too narrow. Another functional's values are for the same charges, from its own valence band, and may lie outside its own gap. They're left out where no such state was obtained in it, or its lowest isn't counted. A state isn't counted if a carrier has over 30% of its weight spread on the far half of the atoms, so shallow, hydrogen-like levels are missing, and such a donor or acceptor shows as charged across the gap. Nor is one in which the host breaks down at an extreme charge, by joining its anions with more holes than the parts bring or by further atoms leaving their sites, though most that have a milder charge's shape do count, as do most pairs with v_O at +2. Such states weren't searched in full. A state's energy is its cell's less the perfect cell's, with its electrons exchanged at the valence band's top and no reservoir for its atoms. Its nearest atoms are in Å from its middle. An atom's moment is the spin in its share of the cell, which can be a neighbour's dangling bond's. A small v is a vacancy.", "notes_with_values_in_HSE06_unless_they_name_another_method": ["Some of these results are doubtful; see the notes after them."], "band_gap_eV": {"HSE06": 5.29, "PBE0": 6.04, "r2SCAN": 4.16}, "binding_energies": {"at_fixed_charge": [{"reaction": "Ga_Zr(+1) + Nb_Zr(+1) → Ga_Zr–Nb_Zr(+2)", "binding_eV": {"HSE06": 0.04, "PBE0": 0.03}}, {"reaction": "Ga_Zr(0) + Nb_Zr(+1) → Ga_Zr–Nb_Zr(+1)", "binding_eV": {"HSE06": 0.15, "PBE0": 0.15}}, {"reaction": "Ga_Zr(-1) + Nb_Zr(+1) → Ga_Zr–Nb_Zr(0)", "binding_eV": {"HSE06": 0.39, "PBE0": 0.38, "r2SCAN": 0.37, "r2SCAN_in_the_large_cell": 0.37}}, {"reaction": "Ga_Zr(-1) + Nb_Zr(0) → Ga_Zr–Nb_Zr(-1)", "binding_eV": {"HSE06": 0.09, "PBE0": 0.09, "r2SCAN": 0.1, "r2SCAN_in_the_large_cell": 0.09}}, {"reaction": "Ga_Zr(-1) + Nb_Zr(-1) → Ga_Zr–Nb_Zr(-2)", "binding_eV": {"HSE06": -0.09, "PBE0": -0.08, "r2SCAN": -0.08, "r2SCAN_in_the_large_cell": -0.09}}], "by_fermi_level_in_HSE06": [{"fermi_level": "the host's own trapped hole's", "reaction": "Ga_Zr(+2) + Nb_Zr(+1) + e⁻ → Ga_Zr–Nb_Zr(+2)", "doubt": "Undecided, since in HSE06 it would move by -1.2 eV with the rearranged states that aren't counted.", "binding_eV": {"HSE06": -0.04}}, {"fermi_level": "mid-gap", "reaction": "Ga_Zr(-1) + Nb_Zr(+1) → Ga_Zr–Nb_Zr(0)", "binding_eV": {"HSE06": 0.39}}, {"fermi_level": "the conduction band's bottom", "reaction": "Ga_Zr(-3) + Nb_Zr(-1) → Ga_Zr–Nb_Zr(-2) + 2 e⁻", "binding_eV": {"HSE06": -0.16}}], "between_neutral_defects_in_HSE06": {"binding_eV": {"HSE06": 3.39}, "with_their_carriers_in_the_crystal": []}, "further_apart_in_r2SCAN": {"charge": 0, "about": "Some pairings beyond nearest neighbours, on the nearest pair's kinds of site, each relaxed once at its spin, with no search. A negative energy means that it's bound more strongly.", "pairings": [{"sites_apart_Å": 4.56, "energy_above_the_nearest_pair_eV": {"r2SCAN": 0.22}}]}}, "stable_charges_in_HSE06": [2, 1, 0, -1, -2], "charge_transition_levels": [{"transition": "(+2/+1)", "above_valence_band_eV": {"HSE06": 0.4, "PBE0": 0.78}, "below_conduction_band_in_HSE06_eV": 4.89}, {"transition": "(+1/0)", "above_valence_band_eV": {"HSE06": 0.58, "PBE0": 0.97}, "below_conduction_band_in_HSE06_eV": 4.7}, {"transition": "(0/-1)", "above_valence_band_eV": {"HSE06": 4.12, "PBE0": 4.5, "r2SCAN": 3.5, "r2SCAN_in_the_large_cell": 3.51}, "below_conduction_band_in_HSE06_eV": 1.17}, {"transition": "(-1/-2)", "above_valence_band_eV": {"HSE06": 4.64, "PBE0": 5.03, "r2SCAN": 3.89, "r2SCAN_in_the_large_cell": 3.89}, "below_conduction_band_in_HSE06_eV": 0.64}], "parts_alone": {"Ga_Zr": {"stable_charges_in_HSE06": [2, 1, 0, -1, -3], "charge_transition_levels": [{"transition": "(+2/+1)", "above_valence_band_eV": {"HSE06": 0.29, "PBE0": 0.67}, "below_conduction_band_in_HSE06_eV": 5.0}, {"transition": "(+1/0)", "above_valence_band_eV": {"HSE06": 0.51, "PBE0": 0.9}, "below_conduction_band_in_HSE06_eV": 4.77}, {"transition": "(0/-1)", "above_valence_band_eV": {"HSE06": 0.82, "PBE0": 1.2, "r2SCAN": 0.15, "r2SCAN_in_the_large_cell": 0.14}, "below_conduction_band_in_HSE06_eV": 4.47}, {"transition": "(-1/-3)", "above_valence_band_eV": {"HSE06": 5.25, "PBE0": 5.64, "r2SCAN": 4.52, "r2SCAN_in_the_large_cell": 4.52}, "below_conduction_band_in_HSE06_eV": 0.04}], "levels_of_metastable_charges_between": [{"transition": "(-1/-2)", "above_valence_band_eV": {"HSE06": 5.28, "PBE0": 5.68, "r2SCAN": 4.52}, "below_conduction_band_in_HSE06_eV": 0.01}, {"transition": "(-2/-3)", "above_valence_band_eV": {"HSE06": 5.22, "PBE0": 5.6, "r2SCAN": 4.51}, "below_conduction_band_in_HSE06_eV": 0.07}]}, "Nb_Zr": {"stable_charges_in_HSE06": [1, 0, -1], "charge_transition_levels": [{"transition": "(+1/0)", "above_valence_band_eV": {"HSE06": 3.82, "PBE0": 4.2, "r2SCAN": 3.23, "r2SCAN_in_the_large_cell": 3.22}, "below_conduction_band_in_HSE06_eV": 1.47}, {"transition": "(0/-1)", "above_valence_band_eV": {"HSE06": 4.47, "PBE0": 4.86, "r2SCAN": 3.72, "r2SCAN_in_the_large_cell": 3.72}, "below_conduction_band_in_HSE06_eV": 0.82}]}}, "states": [{"method": "HSE06", "charge": 2, "stable_for_fermi_levels_eV": [0.0, 0.4], "net_spin_μB": 2, "structure": "One Ga lies 0.31 Å from a 7-fold site of Zr, with 5 O at 1.88 to 2.12 Å. One Nb lies on a 7-fold site of Zr, with 7 O at 1.92 to 2.31 Å. Those two atoms are 3.59 Å apart. Its largest moments, in μB, are 0.90 on O, 0.67 on O and 0.27 on O.", "energy_eV": {"HSE06": 41.538}, "of_which_Kumagai_Oba_correction_eV": 0.048, "nearest_atoms": ["Ga -0.88 -0.07 -1.56", "Nb 0.88 0.07 1.56", "O -2.60 0.65 -1.86", "O 2.00 1.48 0.88", "O -0.23 1.01 -0.10", "O 2.50 -1.00 1.88", "O 0.32 -1.43 0.42", "O 0.35 -1.40 -2.34", "O 0.13 1.24 -2.71", "O -0.63 1.15 2.47", "O 1.59 0.73 3.42", "O -2.03 -1.71 -0.83", "O -0.25 -1.45 2.87", "O -1.72 -1.00 -3.79", "O -1.36 -1.79 -5.92"], "next_state_found": {"method": "HSE06", "higher_by_eV": {"HSE06": 0.16}, "net_spin_μB": 2, "structure": "One Ga lies 0.30 Å from a 7-fold site of Zr, with 6 O at 1.96 to 2.12 Å. One Nb lies on a 7-fold site of Zr, with 7 O at 1.93 to 2.30 Å. Those two atoms are 3.65 Å apart. Its largest moments, in μB, are 0.89 on O and 0.84 on O."}}, {"method": "HSE06", "charge": 1, "stable_for_fermi_levels_eV": [0.4, 0.58], "net_spin_μB": 1, "structure": "One Ga lies 0.34 Å from a 7-fold site of Zr, with 6 O at 1.91 to 2.15 Å. One Nb lies on a 7-fold site of Zr, with 7 O at 1.93 to 2.31 Å. Those two atoms are 3.74 Å apart. Its largest moments, in μB, are 0.89 on O.", "energy_eV": {"HSE06": 41.938}, "of_which_Kumagai_Oba_correction_eV": -0.038, "nearest_atoms": ["Ga -0.92 -0.09 -1.63", "Nb 0.92 0.09 1.63", "O -2.60 0.80 -1.70", "O 2.04 1.51 0.97", "O 0.39 -1.44 0.54", "O 2.56 -0.96 1.97", "O 0.17 1.26 -2.63", "O -1.69 -0.98 -3.27", "O 0.57 -1.36 -2.24", "O -0.18 1.00 -0.04", "O -0.58 1.17 2.55", "O 1.64 0.76 3.51", "O -2.00 -1.67 -0.65", "O -0.20 -1.43 2.97"], "next_state_found": {"method": "HSE06", "higher_by_eV": {"HSE06": 0.04}, "net_spin_μB": 1, "structure": "One Ga lies 0.35 Å from a 7-fold site of Zr, with 6 O at 1.90 to 2.25 Å. One Nb lies on a 7-fold site of Zr, with 7 O at 1.97 to 2.21 Å. Those two atoms are 3.69 Å apart. Its largest moments, in μB, are 0.88 on O."}}, {"method": "HSE06", "charge": 0, "stable_for_fermi_levels_eV": [0.58, 4.12], "net_spin_μB": 0, "structure": "One Ga lies on a 7-fold site of Zr, with 6 O at 1.92 to 2.24 Å. One Nb lies on a 7-fold site of Zr, with 7 O at 1.92 to 2.36 Å. Those two atoms are 3.53 Å apart.", "energy_eV": {"HSE06": 42.522}, "of_which_Kumagai_Oba_correction_eV": 0, "nearest_atoms": ["Ga 0.16 1.08 -1.38", "Nb -0.16 -1.08 1.38", "O -1.33 0.25 2.10", "O -1.45 2.13 -1.58", "O 1.47 -0.30 0.67", "O -1.75 -2.24 1.06", "O -0.54 0.32 -3.12", "O -0.80 -0.44 -0.44", "O 0.96 2.28 0.07", "O 1.74 -0.04 -2.11", "O 0.49 -2.56 2.70", "O 0.91 -0.10 3.07", "O 1.36 2.60 -2.52", "O 0.93 -2.76 0.13"], "next_state_found": {"method": "HSE06", "higher_by_eV": {"HSE06": 0.06}, "net_spin_μB": 0, "structure": "One Ga lies on a 7-fold site of Zr, with 6 O at 1.92 to 2.25 Å. One Nb lies on a 7-fold site of Zr, with 7 O at 1.93 to 2.27 Å. Those two atoms are 3.72 Å apart."}}, {"method": "HSE06", "charge": -1, "stable_for_fermi_levels_eV": [4.12, 4.64], "net_spin_μB": 1, "structure": "One Ga lies on a 7-fold site of Zr, with 6 O at 1.93 to 2.30 Å. One Nb lies on a 7-fold site of Zr, with 7 O at 2.00 to 2.28 Å. Those two atoms are 3.15 Å apart. Its largest moments, in μB, are 0.75 on Nb.", "energy_eV": {"HSE06": 46.639}, "of_which_Kumagai_Oba_correction_eV": 0.177, "nearest_atoms": ["Ga 1.17 -0.21 1.04", "Nb -1.17 0.21 -1.04", "O -0.42 0.85 0.79", "O 0.19 -1.69 1.90", "O 0.42 -0.96 -0.76", "O -0.02 1.67 -1.79", "O 2.74 -1.29 0.26", "O 1.96 1.05 2.47", "O -2.73 1.29 -0.07", "O -1.82 -1.32 -2.45", "O -2.31 1.22 -2.69", "O -2.28 -1.36 0.18", "O 2.41 1.34 -0.12", "O 2.59 -1.49 3.00"], "next_state_found": {"method": "HSE06", "higher_by_eV": {"HSE06": 0.02}, "net_spin_μB": 1, "structure": "One Ga lies on a 7-fold site of Zr, with 6 O at 1.92 to 2.25 Å. One Nb lies on a 7-fold site of Zr, with 7 O at 2.02 to 2.27 Å. Those two atoms are 3.72 Å apart. Its largest moments, in μB, are 0.74 on Nb."}}, {"method": "HSE06", "charge": -2, "stable_for_fermi_levels_eV": [4.64, 5.29], "net_spin_μB": 2, "structure": "One Ga lies on a 7-fold site of Zr, with 6 O at 1.93 to 2.32 Å. One Nb lies on a 7-fold site of Zr, with 7 O at 2.09 to 2.39 Å. Those two atoms are 4.00 Å apart. Its largest moments, in μB, are 1.46 on Nb.", "energy_eV": {"HSE06": 51.281}, "of_which_Kumagai_Oba_correction_eV": 0.502, "nearest_atoms": ["Ga -0.13 -1.48 1.34", "Nb 0.13 1.48 -1.34", "O 1.44 -0.39 1.57", "O 0.85 -2.96 0.50", "O 0.53 -2.18 3.14", "O -0.95 -0.25 -0.08", "O 1.89 0.39 -1.08", "O -1.74 -2.56 2.13", "O 0.94 2.22 0.49", "O 1.36 3.05 -2.14", "O -1.47 2.64 -0.35", "O -0.50 -0.02 -2.83", "O -1.01 2.58 -3.03", "O -1.38 0.09 2.50", "O -1.55 -2.76 -0.61"], "next_state_found": {"method": "HSE06", "higher_by_eV": {"HSE06": 0.02}, "net_spin_μB": 2, "structure": "One Ga lies on a 7-fold site of Zr, with 6 O at 1.93 to 2.16 Å. One Nb lies on a 7-fold site of Zr, with 7 O at 2.13 to 2.29 Å. Those two atoms are 3.37 Å apart. Its largest moments, in μB, are 1.44 on Nb."}}, {"method": "HSE06", "charge": -3, "stable_for_fermi_levels_eV": null, "net_spin_μB": 1, "structure": "One Ga lies 0.35 Å from a 7-fold site of Zr, with 3 O at 1.93 to 1.98 Å. One Nb lies on a 7-fold site of Zr, with 7 O at 2.09 to 2.27 Å. Those two atoms are 3.07 Å apart. Its largest moments, in μB, are 1.42 on Nb and -0.49 on Ga. With opposed moments it may be a broken-symmetry stand-in, in which case the true spin state and the gaps to other spins may differ.", "energy_eV": {"HSE06": 56.66}, "of_which_Kumagai_Oba_correction_eV": 0.961}, {"method": "HSE06", "charge": -4, "stable_for_fermi_levels_eV": null, "net_spin_μB": 2, "structure": "One Ga lies on a 7-fold site of Zr, with 6 O at 2.08 to 2.65 Å. One Nb lies on a 7-fold site of Zr, with 7 O at 2.04 to 2.29 Å. Those two atoms are 3.19 Å apart. Its largest moments, in μB, are 1.40 on Nb.", "energy_eV": {"HSE06": 62.082}, "of_which_Kumagai_Oba_correction_eV": 1.599}, {"method": "HSE06", "charge": -6, "stable_for_fermi_levels_eV": null, "net_spin_μB": 0, "structure": "One Ga lies 0.37 Å from a 7-fold site of Zr, with 6 O at 2.08 to 2.68 Å. One Nb lies 0.37 Å from a 7-fold site of Zr, with 7 O at 2.07 to 2.36 Å. Those two atoms are 3.23 Å apart.", "energy_eV": {"HSE06": 73.995}, "of_which_Kumagai_Oba_correction_eV": 3.166}], "search": {"charges_tried": [-6, -5, -4, -3, -2, -1, 0, 1, 2, 3], "r2SCAN_relaxations_in_the_small_cell": 571, "r2SCAN_relaxations_in_the_main_cell": 57, "HSE06_relaxations": 29}, "host_crystal": {"lattice": "relaxed in r²SCAN", "primitive_cell_Å": ["5.1540 0.0000 -0.0098", "0.0000 5.2256 0.0000", "-0.8618 0.0000 5.2606"], "atoms_Å": ["Zr 0.9036 0.2201 1.5249", "Zr 3.3885 5.0055 3.7259", "Zr 3.8195 2.8328 1.0956", "Zr 0.4727 2.3927 4.1552", "O -0.1904 3.8812 2.7459", "O 4.4826 1.3444 2.5049", "O 4.0516 1.2684 5.1352", "O 0.2405 3.9572 0.1156", "O 1.6574 0.8734 3.4432", "O 2.6348 4.3522 1.8076", "O 2.2039 3.4861 4.4379", "O 2.0883 1.7394 0.8129"], "static_permittivity_in_r2SCAN_xx_yy_zz": [22.5, 21.0, 16.8], "supercells": {"small": {"atoms": 72, "nearest_image_Å": 9.6}, "main": {"atoms": 144, "nearest_image_Å": 12.5, "matrix": [[-1, -2, -1], [1, -2, 1], [-2, 1, 1]], "k_point": [0.23, -0.23, 0.208]}, "large": {"atoms": 288, "nearest_image_Å": 16}}}, "notes_on_the_results": {"notes_with_values_in_HSE06_unless_they_name_another_method": ["The perfect crystal may itself gain by joining two O atoms where the Fermi level is near the valence band, so values there may be those of a metastable host.", "Ga_Zr–Nb_Zr(+2) has a state in which atoms of the host have joined or left their sites to take the further holes, which isn't counted. It would lie under the less positive charges for a Fermi level below 0.88 eV. The state that is given lies 0.77 eV above it.", "Ga_Zr–Nb_Zr(+3) has a state in which atoms of the host have joined or left their sites to take the further holes, which isn't counted. It would lie under the less positive charges for a Fermi level below 0.66 eV.", "Ga_Zr(-3) has more electrons than such parts usually hold, near the conduction band, so some may be the host's own.", "Ga_Zr(+1) has a state in which atoms of the host have joined or left their sites to take the further holes, which isn't counted. It would lie under the less positive charges for a Fermi level below 1.12 eV. The state that is given lies 0.91 eV above it.", "Ga_Zr(+2) has a state in which atoms of the host have joined or left their sites to take the further holes, which isn't counted. It would lie under the less positive charges for a Fermi level below 1.03 eV. The state that is given lies 1.46 eV above it.", "Nb_Zr(+3) has a state in which atoms of the host have joined or left their sites to take the further holes, which isn't counted. It would lie under the less positive charges for a Fermi level below 0.48 eV.", "In HSE06 the host traps a hole by itself, 0.21 eV from the band's edge, so a further one that a defect holds no more than 0.05 eV deeper isn't counted."]}, "run_times": ["search of many r²SCAN relaxations, four at a time, in the small cell, 13 runs (72 atoms): 689 to 3,281 s each on 16 vCPUs (AMD EPYC, Intel Xeon).", "r²SCAN relaxation, in the main cell, 59 runs: 39 to 507 s each on 8 vCPUs (AMD EPYC, Intel Xeon).", "HSE06 band edges, in the primitive cell (12 atoms): 15 s on 32 vCPUs (AMD EPYC).", "r²SCAN band edges, in the primitive cell, 2 runs (12 atoms): 4 to 33 s each on 32 vCPUs (AMD EPYC).", "HSE06 relaxation, in the main cell, 30 runs: 6 to 26 s each on one H100.", "r²SCAN relaxation, in the large cell, 8 runs: 4 to 11 s each on one H100.", "PBE0 relaxation, in the main cell, 8 runs: 5 to 12 s each on one H100.", "PBE0 band edges, in the primitive cell (12 atoms): 13 s on 32 vCPUs (AMD EPYC).", "HSE06 band edges, in the primitive cell (12 atoms): 33 s on 16 vCPUs (Intel Xeon).", "PBE0 band edges, in the primitive cell (12 atoms): 25 s on 16 vCPUs (Intel Xeon)."]}